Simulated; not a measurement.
{"formula": "RbAuI3", "space_group": "C2/m", "property": "each d shell's own U and V, and the gap and moments with them", "method": {"name": "linear response for U and V in r²SCAN, starting from the crystal as relaxed in r²SCAN+rVV10", "program": "dft", "settings": {"element": "Au"}, "run_in": "r²SCAN+U+V", "as_run": ["The DFT code calculated U and V by linear response in r²SCAN, without spin and with no atom moved, and repeated that until they were self-consistent."], "by_quantity": ["band gap: r²SCAN with its own U and V"], "in_general": "U, the repulsion within a d shell, and V, that with the ligands' p shells, come from their occupations' response to shifted levels, self-consistently in r²SCAN, on the ground state's structure and magnetic order. A U belongs to its functional and orbitals, here the 2+ ions'. Gaps missed measured ones by 0.4 eV on average in chlorides, bromides and chalcogenides, and 1 in oxides. MnF₂'s is over 3 eV too narrow. The DFT code calculates the states, their responses and each U and V. Our own scripts take means, gaps and orbitals' shares from its outputs, and the middle of any V that it gives only as a range.", "caveats": ["U and V are calculated, but the orbitals on which they act were chosen here partly for giving gaps nearer to some measured ones, perhaps including this crystal's."]}, "notes": ["The DFT code calculated U and V by linear response in r²SCAN, without spin and with no atom moved, and repeated that until they were self-consistent."], "structure": {"cell": {"a": 13.411, "b": 7.923, "c": 8.559, "beta": 119.11}, "sites": [["Rb", "4i", 0.2265, 0, 0.7223], ["Au", "2a", 0, 0, 0], ["Au", "2d", 0, 0.5, 0.5], ["I", "4i", 0.2221, 0, 0.1485], ["I", "8j", 0.0355, 0.2625, 0.3094]], "relaxed_in": "r²SCAN+rVV10", "starting_structure": "a measured one from the Crystallography Open Database"}, "values": {"mean_U_by_linear_response_in_r²SCAN_in_eV": 6.99, "mean_V_to_the_ligands_by_linear_response_in_r²SCAN_in_eV": -0.03, "band_gap_by_r²SCAN+U+V_in_eV": 0.33, "band_gap_by_r²SCAN+U_with_its_own_U_and_no_V_in_eV": 0.32, "largest_moment_of_an_atom_by_r²SCAN+U+V_in_μB": 0}, "notes_on_the_results": {"notes": ["U: Au2 6.99 eV. V: Au–I −0.13 eV at 2.68 Å and 0.16 eV at 3.47 Å.", "The d shell is full on Au1, which gets no U, since a full shell barely responds. Where the same element also has open shells, the full ones' bonds keep a V, of −0.72 to 0.42 eV.", "With its U, even the emptiest d orbital of Au2 is 85% filled, so near to a full shell that this U is unsure.", "Raising the d levels of one Au atom drives electrons out of its shell at 0.0850 per eV with the potential held, and at 0.0528 once the other electrons have responded. U is roughly the difference of those two rates' reciprocals.", "Occupations of the natural d orbitals, out of 1: Au2, 9.61 electrons, 0.99 × 4, 0.85 of each spin; Au1, 9.59 electrons, 0.99 × 3, 0.95, 0.89 of each spin.", "Band gap: U and V give 0.33 eV, the same U alone gives 0.32 eV, and plain r²SCAN gives 0.57 eV. A U lowers any orbital that bonding has more than half filled, even a formally empty one, and so can narrow a gap.", "Within 0.3 eV of the k-mesh's band edges, the valence band is 73% I p and 16% Au d, and the conduction band 78% I p and 18% Au d. Here d is counted on the 2+ ions' orbitals."]}, "run_times": {"this_calculation": ["r²SCAN+U+V self-consistent Hubbard parameters by DFPT with ground states and bands (10 atoms, 6 k-points, 3-point q-mesh): 6.6 min on 16 vCPUs (Intel Xeon)."]}}